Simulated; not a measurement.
{"formula": "YPt2Al9", "space_group": "I4_1/amd", "property": "Bader charges", "method": {"name": "r²SCAN, with Bader's analysis of the density", "program": "our DFT code", "known_error": "In our tests on over 100 crystals, our DFT code's and VASP's mean charges of an element differed by 0.01 e in the median, and by about 0.3 e at most, in perchlorates, where our DFT code's match a calculation with all the electrons."}, "notes": ["Sites are numbered by element in the order of the structure's list, and are given only where an element's atoms differ by 0.05 e or more.", "A Bader charge is not an oxidation state: in a salt it's usually smaller, and in an alloy it also counts how the atoms share the space.", "Our own script averages the atoms' charges, and gives any maximum of the density on a bond between two like atoms of a non-metal or metalloid to those atoms.", "Electrons between the atoms, as in an electride, count as an atom's unless the density has a maximum there.", "The values leave out spin–orbit coupling."], "structure": {"origin_choice": 2, "cell": {"a": 10.665, "c": 7.029}, "sites": [["Y", "4a", 0, 0.75, 0.125], ["Pt", "8d", 0, 0, 0.5], ["Al", "4b", 0, 0.25, 0.375], ["Al", "32i", 0.1213, 0.0495, 0.1788]], "relaxed_in": "r²SCAN", "starting_structure": "a calculated one from the Alexandria database"}, "values": {"mean_charges_e": {"Y": 1.6, "Pt": -4.35, "Al": 0.79}, "charges_of_unlike_sites_e": {"Al1": 1.43, "Al2": 0.71}, "mean_basin_volumes_Å3": {"Y": 17.2, "Pt": 34.9, "Al": 12.5}}, "ground_state": {"method": "r²SCAN", "program": "our DFT code", "energy_above_hull_meV_per_atom": 133, "magnetic_order": "none"}, "run_times": {"this_property": ["Our DFT code, r²SCAN single point with Bader charges (24 atoms, 256 k-points): 34 s on 16 vCPUs (Intel Xeon)."]}}